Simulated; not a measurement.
{"formula": "Rb2LiAsS4", "space_group": "Fddd", "property": "spin–orbit splittings at the band edges", "method": {"name": "r²SCAN with spin–orbit coupling", "program": "dft", "known_error": "In our tests on 11 semiconductors with no atom heavier than tellurium, r²SCAN's split-off energies were typically 5% under the measured ones (in Carrier and Wei, arXiv:cond-mat/0403409), while its gaps are usually too narrow, and its spin splittings have had only one test against measurement (Sakano et al., arXiv:1205.3005)."}, "notes": ["The bands, and so the gap, were made self-consistent with spin–orbit coupling, with no atom moved.", "The crystal has an inversion, which with time reversal keeps every level twofold, so no band's spins are split.", "Coordinates of k are in the reciprocal axes of the conventional cell.", "The remaining notes are on the crystal's structure and ground state.", "The gap in r²SCAN+rVV10 is typically 20 to 30% too narrow, by our tests."], "values": {"r²SCAN_gap_without_the_coupling_eV": 2.44, "r²SCAN_gap_with_the_coupling_eV": 2.45, "valence_top_at": "Γ", "conduction_bottom_at": "near k = (0.48, 0.04, 0.03)", "valence_spin_splitting_meV": 0, "valence_spin_splitting_coefficient_α_eV_Å": 0, "conduction_spin_splitting_meV": 0, "conduction_spin_splitting_coefficient_α_eV_Å": 0}, "structure": {"origin_choice": 2, "cell": {"a": 5.771, "b": 13.046, "c": 23.692}, "sites": [["Rb", "16g", 0.125, 0.125, 0.3033], ["Li", "8a", 0.125, 0.125, 0.125], ["As", "8b", 0.125, 0.125, 0.625], ["S", "32h", 0.0941, 0.2778, 0.8233]], "relaxed_in": "r²SCAN+rVV10", "starting_structure": "a calculated one from the Alexandria database"}, "ground_state": {"method": "r²SCAN+rVV10", "program": "dft", "energy_above_hull_meV_per_atom": 31, "magnetic_order": "none"}, "notes_on_the_results": {"notes": ["Without the coupling, neither edge is a threefold level that lies clear of the other bands, so no split-off energy is given."]}, "run_times": {"this_property": ["r²SCAN single point, 2 runs (16 atoms): 12 s (20 k-points) and 13 s (120 k-points) on 4 vCPUs.", "r²SCAN single point with band energies, 3 runs (16 atoms, 20 k-points): from 7 s (bands at 45 k-points) to 11 s (bands at 29 k-points) on 16 vCPUs, summing to 27 s.", "r²SCAN+SOC single point with band energies (16 atoms, 20 k-points, with a search for the band edges over many further k-points): 11 s on 16 vCPUs (AMD EPYC).", "Together these used 12 vCPU-minutes."]}}